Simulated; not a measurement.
{"formula": "Sc2ZrAs", "space_group": "Cmcm", "property": "magnetic ground state among collinear orders", "method": {"name": "r²SCAN", "program": "dft", "known_error": "On metals with no moment on V to Ni or in an f shell in our tests, it told rightly whether a magnet has a net moment or is an antiferromagnet in 4 of 7, gave moments to 7 of 18 that have no magnetic order, and made weak magnets' moments several times too large. Its competing phases and elements may have used any of our builds. Put on one zero, their energies agreed within 0.13 meV per atom in nine of ten, but about one magnetic run in fifty ended in another state."}, "notes": ["The moments are spins alone, and a site's is that within a sphere whose radius is about 0.4 of its atom's shortest bond.", "A label such as Sc1 counts that element's sites, in the structure's order."], "caution": "Some of these results are doubtful; see the notes after them.", "values": {"magnetic_order": "antiferromagnetic", "kind_of_order_is_decided_in_this_method": false, "net_moment_μB_per_formula_unit": 0.0, "site_moments_μB": {"Sc1": [0.2, -0.2], "Zr": [0.28, -0.28]}, "list_of_orders": [{"order": "the ground state's order (spins opposed in all of the Sc1–Zr pairs at 3.21 Å and all at 7.44 Å)", "energy_meV_per_magnetic_atom": -2.9}, {"order": "parallel spins (0.1 μB on Sc and 0.2 μB on Zr)", "energy_meV_per_magnetic_atom": -1.7}, {"order": "spins opposed in none of the Sc1–Zr pairs at 3.21 Å and all at 7.44 Å (0.1 μB on Sc and 0.2 μB on Zr)", "energy_meV_per_magnetic_atom": -1.5}, {"order": "no moments", "energy_meV_per_magnetic_atom": 0}]}, "structure": {"cell": {"a": 4.073, "b": 19.906, "c": 4.144}, "sites": [["Sc", "4c", 0, 0.0636, 0.25], ["Sc", "4c", 0, 0.695, 0.25], ["Zr", "4c", 0, 0.4377, 0.25], ["As", "4c", 0, 0.8322, 0.25]], "relaxed_in": "r²SCAN", "starting_structure": "a calculated one from the Alexandria database"}, "ground_state": {"method": "r²SCAN", "program": "dft", "energy_above_hull_meV_per_atom": 102}, "notes_on_the_results": {"notes": ["By their coarse meshes of k-points, the list's energies can be several meV off.", "The magnetic order is undecided, since the lowest states are too close to rank with confidence. One of them has a net moment of 0.4 μB per formula unit, and the values are for another. Spins are parallel out to 2.91 Å, and opposed in all of the Sc1–Zr pairs at 3.23 Å and in all of the Zr–Zr pairs at 3.23 Å. The spins form alternating (010) layers, 2.5 to 7.4 Å apart. DFT often gives a metal weak moments that the real one lacks, so this one's may not be real.", "This is the lowest state found from eight collinear starts. The list's distances and energies, per magnetic atom, are from rougher runs with fewer k-points, on the structure relaxed from parallel spins. With the two compared states relaxed and with the full k-points, this state lies 1.6 meV per magnetic atom below parallel spins. The atoms that count as magnetic here are half of the Sc and all of the Zr."]}}